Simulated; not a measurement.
{"formula": "Hf2TiNbC4", "space_group": "P2/m", "property": "relaxed structure and formation energy", "method": {"name": "r²SCAN", "program": "dft", "known_error": "On alloys and other crystals with few anions or none in our tests, it missed measured formation enthalpies by 0.05 eV per atom and volumes by 1.5% on average. Its competing phases and elements may have used any of our builds. Put on one zero, their energies agreed within 0.13 meV per atom in nine of ten, but about one magnetic run in fifty ended in another state."}, "notes": ["A learned potential took the relaxation's first steps, and DFT finished it. No distortion of lower symmetry was looked for, except any that an order of spins or orbitals brings, so the crystal may be unstable against one.", "The values with spin–orbit coupling rest on a further run, with no atom moved. All the others leave it out.", "The hull is built from a list of measured and predicted phases of these elements, in the same method. Most of those were relaxed by a learned potential and then loosely by DFT, which in a few left the potential's cell as it was.", "In our tests the cohesive energies of 22 transition metals missed by 0.4 eV per atom on average, and a compound carries its elements' errors in proportion.", "The states at the Fermi level are averaged over about 0.1 eV.", "A label such as Hf1 counts that element's sites, in the structure's order.", "Our list of phases has no other structure of this formula, so none was compared."], "structure": {"cell": {"a": 5.538, "b": 3.2, "c": 5.543, "beta": 109.45}, "sites": [["Hf", "1a", 0, 0, 0], ["Hf", "1e", 0.5, 0.5, 0], ["Ti", "1f", 0, 0.5, 0.5], ["Nb", "1g", 0.5, 0, 0.5], ["C", "2m", 0.2453, 0, 0.7396], ["C", "2n", 0.2514, 0.5, 0.2589]], "relaxed_in": "r²SCAN", "before_relaxation": {"source": "a calculated one from the Alexandria database", "space_group": "P2/m", "cell": {"a": 5.549, "b": 3.216, "c": 5.553, "beta": 109.41}, "sites": [["Hf", "1a", 0, 0, 0], ["Hf", "1e", 0.5, 0.5, 0], ["Ti", "1f", 0, 0.5, 0.5], ["Nb", "1g", 0.5, 0, 0.5], ["C", "2m", 0.2449, 0, 0.7397], ["C", "2n", 0.2503, 0.5, 0.2582]]}}, "values": {"formation_energy_eV_per_atom": -0.949, "energy_above_hull_meV_per_atom": 22, "cohesive_energy_eV_per_atom": 7.74, "band_gap_eV": 0.0, "states_at_fermi_level_per_eV_per_atom": 0.21, "unenhanced_sommerfeld_coefficient_mJ_per_K2_per_mol_of_atoms": 0.49, "density_g_per_cm3": 9.78, "volume_Å3_per_atom": 11.58, "magnetic_order": "none", "formation_energy_with_spin_orbit_eV_per_atom": -0.949, "band_gap_with_spin_orbit_eV": 0.0, "states_at_fermi_level_with_spin_orbit_per_eV_per_atom": 0.21, "dimensions_of_bonding": 3, "is_polar": false, "nearest_neighbours_Å": {"Ti–C": 2.23, "Nb–C": 2.24, "Hf–C": 2.29}, "neighbours": {"Hf1": "6 C at 2.29 Å, 6 Hf at 3.20 Å, 2 Nb at 3.20 Å and 4 Ti at 3.20 Å [HfC₆ octahedron]", "Hf2": "6 C at 2.30 Å, 6 Hf at 3.20 Å, 2 Ti at 3.20 Å and 4 Nb at 3.20 Å [HfC₆ octahedron]", "Ti": "6 C at 2.23 Å, 4 Nb at 3.20 Å, 6 Hf at 3.20 Å and 2 Ti at 3.20 Å [TiC₆ octahedron]", "Nb": "6 C at 2.24 Å, 4 Ti at 3.20 Å, 6 Hf at 3.20 Å and 2 Nb at 3.20 Å [NbC₆ octahedron]", "C1": "2 Ti at 2.23 Å, 1 Nb at 2.24 Å and 3 Hf (1 at 2.29 and 2 at 2.30 Å)", "C2": "1 Ti at 2.23 Å, 2 Nb at 2.24 Å and 3 Hf (2 at 2.29 and 1 at 2.30 Å)"}, "lowest_mixture_of_other_formulas": [{"formula": "Hf5NbC6", "space_group": "C2/m", "share_of_atoms": 0.6, "formation_energy_eV_per_atom": -1.027, "structure_is_from": "Alexandria"}, {"formula": "Ti2NbC3", "space_group": "Pnma", "share_of_atoms": 0.3, "formation_energy_eV_per_atom": -0.9, "structure_is_from": "Alexandria"}, {"formula": "TiNbC2", "space_group": "I4_1/amd", "share_of_atoms": 0.1, "formation_energy_eV_per_atom": -0.846, "structure_is_from": "our own calculations"}], "energy_above_that_mixture_meV_per_atom": 22}, "notes_on_the_results": {"notes": ["Through its 6 C, Hf1 shares edges with 6 Hf, 4 Ti and 2 Nb, and corners with 6 Nb. Through its 6 C, Hf2 shares edges with 6 Hf, 2 Ti and 4 Nb, and corners with 6 Ti. Through its 6 C, Ti shares edges with 6 Hf, 2 Ti and 4 Nb, and corners with 6 Hf. Through its 6 C, Nb shares edges with 6 Hf, 4 Ti and 2 Nb, and corners with 6 Hf.", "The formation energy is relative to hcp Hf, ω-Ti (lower in r²SCAN than its usual form), bcc Nb and graphite.", "No lower state came from starting with parallel spins."]}, "run_times": {"relaxation_and_ground_state": ["The learned potential PET-MAD, first guess at the structure, which DFT may not use (8 atoms): 16 s on 4 vCPUs (Intel Xeon).", "r²SCAN single point, 4 runs (8 atoms): from 9 s (96 k-points, spin-polarised) to 18 s (336 k-points, spin-polarised, light settings) on 4 vCPUs (AMD EPYC), summing to 50 s.", "r²SCAN single point (8 atoms, 1,008 k-points): 11 s on 16 vCPUs (AMD EPYC).", "r²SCAN relaxation (8 atoms, 384 k-points, 5 steps): 7 s on 16 vCPUs (AMD EPYC).", "r²SCAN single point with band energies (8 atoms, 432 k-points, bands at 629 k-points): 11 s on 16 vCPUs (AMD EPYC).", "r²SCAN single point with density of states (8 atoms, 250 k-points, 2,000-point k-mesh for the density of states): 9 s on 16 vCPUs (AMD EPYC).", "r²SCAN+SOC single point with density of states (8 atoms, 250 k-points, 2,000-point k-mesh for the density of states): 30 s on 16 vCPUs (AMD EPYC).", "Together these used 23 vCPU-minutes."]}}